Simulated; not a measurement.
{"formula": "V3Cr", "space_group": "R-3m", "property": "orbital make-up of the electronic states", "method": {"name": "r²SCAN, with Löwdin's projections of the states", "program": "our DFT code", "known_error": "In our tests on 61 crystals, our DFT code and VASP agreed within 0.05 eV on a centre and 1 point on a share nine times in ten, but another choice of orbitals often changes a share by 10 to 60% of itself, and typically moves a centre by 0.1 eV, or by 0.3 for an early metal's d and 0.7 for a metal's p."}, "notes": ["Our DFT code projects the states on free atoms' orbitals, made orthogonal by Löwdin's method, and our own script averages over energy, so counts and shares are approximate.", "A shell's centre is the mean energy of the middle 80% of its filled states, over all its element's atoms, and its marks are the means around their 10% and 90% points. Its count includes its share of the bonds, so a formally empty shell has one too.", "Energies are from the Fermi level, and states are counted down to −17 eV. A shell may have gaps between its marks, so its centre is a mean and needn't be a level. Weight in a distant band can pull a mark far out, and the centre too.", "Densities of states are of both spins, and are converged to about 5%, except beside narrow peaks and in dips. Those at the Fermi level are averaged over about 0.1 eV, so beside a steep edge they take in its tail.", "The rest of the states lies in shells that aren't named, such as most elements' outer s, or in no orbital, as between the atoms. Most metals' empty p shells aren't projected on, so their neighbours' counts and shares take in part of that weight.", "The remaining notes are on the crystal's structure and ground state.", "r²SCAN puts the magnetic metals Cr, Fe and Co too low in energy beside many of their compounds, so one that has been made can seem unstable, most of all where that element is among its competing phases.", "r²SCAN can give a metal moments that are too large, or that the real one lacks, and can choose the wrong order."], "caution": "The crystal's structure or ground state is in some doubt; see the notes after the results.", "structure": {"cell": {"a": 4.081, "c": 10.854}, "sites": [["V", "3a", 0, 0, 0], ["V", "6c", 0, 0, 0.2508], ["Cr", "3b", 0, 0, 0.5]], "relaxed_in": "r²SCAN", "starting_structure": "a calculated one from the Alexandria database"}, "values": {"filled_shells": {"V 3d": {"electrons_per_atom": 4.0, "centre_eV": -1.47, "lower_mark_eV": -3.1, "upper_mark_eV": -0.3}, "Cr 3d": {"electrons_per_atom": 5.2, "centre_eV": -1.75, "lower_mark_eV": -3.1, "upper_mark_eV": -0.5}}, "states_at_the_fermi_level_per_eV_per_atom": 0.81, "mean_states_per_eV_per_atom_in_ranges_from_the_fermi_level": {"−1.5 to 0 eV": 1.59, "−0.3 to 0 eV": 1.26, "0 to 0.3 eV": 0.6, "0 to 1.5 eV": 0.67}, "shares_at_the_fermi_level_percent": {"V 3d": 63, "Cr 3d": 16, "the rest": 20}, "states_at_the_fermi_level_per_eV_per_atom_of_its_element": {"V 3d": 0.69, "Cr 3d": 0.52}}, "ground_state": {"method": "r²SCAN", "program": "our DFT code", "energy_above_hull_meV_per_atom": 13, "magnetic_order": "antiferromagnetic"}, "notes_on_the_results": {"notes": ["Within 1.5 eV of the Fermi level the density of states, per eV and atom and averaged over about 0.1 eV, is highest (2.02) at −0.60 eV. It stays above half of that from −1.93 to −0.08 eV, which reaches beyond those 1.5 eV. Within 1.5 eV of the Fermi level it is lowest (0.55) at +0.20 eV.", "The remaining notes are on the crystal's structure and ground state.", "The crystal's relaxation began in space group Fm-3m with 4 atoms in the primitive cell, and didn't keep that symmetry.", "Against the structure on which the magnetic orders were first compared, the lowest one's relaxation strains the crystal by up to 6.1%."]}, "run_times": {"this_property": ["Our DFT code, r²SCAN single point with density of states (8 atoms, 10×10×10 k-mesh, 19×19×19 k-mesh for the density of states, spin-polarised): 39 s on 16 vCPUs (AMD EPYC)."]}}